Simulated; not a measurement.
{"formula": "KZnNpS3", "space_group": "Cmcm", "property": "effective masses", "method": {"name": "r²SCAN+rVV10 without spin–orbit coupling or phonons, as the bare bands' conductivity masses, averaged over each edge's carriers at 300 K", "program": "The DFT code and BoltzTraP2 26.3.1", "known_error": "We have no test on magnets or on f bands, whose masses depend strongly on the functional."}, "notes": ["A carrier's mass is the harmonic mean over directions.", "The distance to the next band is the least at one k-point, among the states within 0.1 eV of the edge.", "A density-of-states mass is that of one band with both spins which would hold as many carriers.", "The moments are held in their order, which a real crystal may have lost at 300 K. Another order, even of nearly the same energy, can halve or double a heavy mass.", "In reality an actinide's 5f bands are much changed by spin–orbit coupling and by correlation, which are left out, so the figures for any edge that is made of them are only a rough guide.", "Coordinates of k are in the reciprocal axes of the conventional cell.", "The remaining notes are on the crystal's structure and ground state.", "A partly filled 5f shell has several states in r²SCAN, and a calculation can end in one that is up to 0.1 eV per atom above the lowest, with another gap and another ranking of the magnetic orders.", "The ground state's moments on neptunium are the spins alone, without the orbital moments that spin–orbit coupling brings. The real moments on neptunium, and their order, may be quite different, or they may vanish.", "r²SCAN puts the filled 5f levels of neptunium too high and the empty ones too low, so the real gap may be much wider than r²SCAN's.", "With spin–orbit coupling a gap in r²SCAN+rVV10 is usually too narrow, so it needn't be nearer the real one than the gap without.", "r²SCAN+rVV10 can choose the wrong magnetic order, or give one to a crystal that really has none."], "caution": "Some of these results are doubtful; see the notes after them.", "structure": {"cell": {"a": 4.049, "b": 13.792, "c": 10.805}, "sites": [["K", "4c", 0, 0.2566, 0.25], ["Zn", "4c", 0, 0.5391, 0.25], ["Np", "4a", 0, 0, 0], ["S", "4c", 0, 0.9376, 0.25], ["S", "8f", 0, 0.371, 0.5716]], "relaxed_in": "r²SCAN+rVV10", "starting_structure": "a calculated one from the Alexandria database"}, "values": {"electron_mass_mₑ": 0.48, "electron_masses_by_direction_mₑ": {"along a": 0.21, "along b": 1.4, "along c": 1.4}, "electron_density_of_states_mass_mₑ": 0.44, "effective_density_of_conduction_states_at_300_K_per_cm3": 7.2e+18, "conduction_bottom_at": "zone-boundary point k = (0, 1, 0)", "distance_to_the_next_conduction_band_of_its_spin_eV": 0.26, "distance_to_the_conduction_bottom_of_the_other_spin_eV": 0.3, "hole_mass_mₑ": 0.96, "hole_masses_by_direction_mₑ": {"along a": 0.33, "along b": 22, "along c": 40}, "hole_density_of_states_mass_mₑ": 2.5, "effective_density_of_valence_states_at_300_K_per_cm3": 1e+20, "valence_top_at": "Γ", "distance_to_the_next_valence_band_of_its_spin_eV": 0.0, "distance_to_the_valence_top_of_the_other_spin_eV": 2.29}, "ground_state": {"method": "r²SCAN+rVV10", "program": "dft", "energy_above_hull_meV_per_atom": 41, "magnetic_order": "ferromagnetic", "kind_of_order_is_decided_in_this_method": false}, "notes_on_the_results": {"notes": ["Spin–orbit coupling, which is left out, takes much of r²SCAN+rVV10's gap, so the real masses may be far from these, and even several times lighter.", "The gap of these bands, 0.73 eV, is well under HSE06's, 1.69, so a light band's mass is probably too light.", "The remaining notes are on the crystal's structure and ground state.", "The magnetic order is undecided, since the lowest states are too close to rank with confidence.", "The gap depends on the order: in r²SCAN+rVV10 and on the same k-points, another state, with opposed spins and no net moment, has a gap that is 0.08 eV wider."]}, "run_times": {"this_property": ["r²SCAN+rVV10 single point with band energies, 6 runs (12 atoms, 144 k-points, spin-polarised): from 45 s (bands at 210 k-points) to 2.4 min (bands at 246 k-points) on 16 vCPUs, summing to 10 min.", "BoltzTraP2, band interpolation and Boltzmann transport (12 atoms, 9 bands, 699 irreducible k-points): 18 s on 4 vCPUs (Intel Xeon).", "Together these used 2.8 vCPU-hours."]}}